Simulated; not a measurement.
{"formula": "Ca3Bi2Te6", "space_group": "R-3m", "property": "electric field gradients and quadrupole couplings", "method": {"name": "r²SCAN+rVV10", "program": "dft", "known_error": "In our tests on 74 crystals, 83 quadrupole couplings of various elements lay typically 10% from the measured ones, and within 25% four times in five, though small ones can be far off."}, "notes": ["The gradients are for atoms at rest. Vzz is the tensor's principal value of largest size. A coupling is the size of eQVzz/h, for the isotope's tabulated quadrupole moment Q (Stone, IAEA, INDC(NDS)-0833, 2021, and for Bi arXiv:2503.19488). A site's number counts its element's sites in the structure's order. The gradients are calculated with harder PAW data than usual, which can change the gradients at elements other than Bi by about a tenth.", "Spin–orbit coupling is left out, which can move the gradients at and beside Bi and Te. In our tests it moved some heavy elements' by next to nothing, and Bi's in Bi₂Se₃ by over half.", "The remaining notes are on the crystal's structure and ground state.", "The ground state's two gaps alone don't show whether spin–orbit coupling has inverted the bands.", "Without spin–orbit coupling, the gap in r²SCAN+rVV10 of a compound of Pb, Bi or Po can be far wider than the real one, as it is in PbTe and Bi₂Te₃.", "With spin–orbit coupling a gap in r²SCAN+rVV10 is usually too narrow, unless the bands are inverted, so it needn't be nearer the real one than the gap without."], "values": {"sites": {"Ca1": {"Vzz_1e21_V_per_m2": -0.088, "asymmetry": 0.0, "isotope": "43Ca", "quadrupole_coupling_size_MHz": 0.087, "highest_NQR_line_MHz": 0.019}, "Ca2": {"Vzz_1e21_V_per_m2": -0.179, "asymmetry": 0.0, "isotope": "43Ca", "quadrupole_coupling_size_MHz": 0.176, "highest_NQR_line_MHz": 0.038}, "Bi": {"Vzz_1e21_V_per_m2": 3.42, "asymmetry": 0.0, "Vzz_axis": "along c", "isotope": "209Bi", "quadrupole_coupling_size_MHz": 34.9, "highest_NQR_line_MHz": 5.82}, "Te1": {"Vzz_1e21_V_per_m2": 7.11, "asymmetry": 0.0}, "Te2": {"Vzz_1e21_V_per_m2": -8.6, "asymmetry": 0.0}, "Te3": {"Vzz_1e21_V_per_m2": 1.38, "asymmetry": 0.0}}}, "structure": {"cell": {"a": 4.446, "c": 64.549}, "sites": [["Ca", "3a", 0, 0, 0], ["Ca", "6c", 0, 0, 0.2762], ["Bi", "6c", 0, 0, 0.4509], ["Te", "6c", 0, 0, 0.0858], ["Te", "6c", 0, 0, 0.1899], ["Te", "6c", 0, 0, 0.3619]], "relaxed_in": "r²SCAN+rVV10", "starting_structure": "a calculated one, made by putting other elements into a structure from the Materials Project or the Crystallography Open Database and relaxing it with the learned potential PET-OMat"}, "ground_state": {"method": "r²SCAN+rVV10", "program": "dft", "energy_above_hull_meV_per_atom": 15, "magnetic_order": "none"}, "notes_on_the_results": {"notes": ["By Löwdin's projections, Bi's p orbital along the axis of Vzz holds 0.84 electrons, and the two across it 0.85 each on average. These counts move charge from anions to cations, so they compare only between sites with like neighbours, and to about 0.03 electron. In our tests an imbalance of under 0.2 electron followed the gradient poorly."]}, "run_times": {"this_property": ["r²SCAN+rVV10 single point with electric field gradients (11 atoms, 169 k-points, 800 eV cutoff): 60 s on 4 vCPUs (AMD EPYC).", "r²SCAN+rVV10 single point (11 atoms, 169 k-points): 36 s on 4 vCPUs (AMD EPYC).", "Together these used 6.4 vCPU-minutes."]}}